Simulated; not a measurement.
{"material": "Ga(010) on Al₂O₃(01−12) (corundum structure)", "family": "metal films on oxides and halides", "design": {"metal": "Ga(010)", "substrate": "Al2O3(01-12)"}, "interface": "Ga(010) on Al₂O₃(01−12) (corundum structure)", "metal_structure": "α-gallium", "model": "A clean film on a clean face, at 0 K. It is strained to a common cell with at least six of its atoms to a layer, and never to a smaller one or a multiple of that, even where the two lattices match, so it usually meets the face at many different sites. The work of adhesion is the work to part them, or twice the metal's surface energy if that is less. The contact angle follows from it by the Young–Dupré equation.", "method": "r²SCAN+rVV10 with PAW at 450 eV, in the DFT code. The learned potential PET-MAD searched for the face's reconstruction and the film's placing, and DFT relaxed the lowest that it found, with the ceramic's lower half held and the film's outer layers rigid. There is no dipole correction. Each material's crystal and surface energy, and an insulator's band edges, were calculated once beforehand, and aren't among this design's timed runs.", "check_against_measurements": {"summary": "The work of adhesion was compared with published wetting, mostly read at second hand (Harding 1970, Ogino 1973, Li 1992, Gladkikh 2015, and others). Nearly all is of liquid drops, whose works were divided by 0.78, the median ratio of the liquids' measured tensions to the calculated surface energies. On 46 pairs, changes were 0.73 J/m² off, against 0.84 for predicting none, but changes of substrate alone were no better than predicting none, and Fe, Co and Ni on silica came out about 1 J/m² too low. So the least change is supported only for a change of metal. A single contact angle, fitted to all pairs, does better, at 0.60. Pairs that reacted in the laboratory were left out, though some are allowed here, such as Ti on MgO. The angle was not scored, and the height and the barrier are unchecked. Three pairs that were found later, on Y₂O₃ and BaTiO₃, were missed by 0.4 to 0.6 J/m², and leave those figures nearly as they are. Only 16 of the listed crystals were compared, so the rest are unchecked, as are films of Sb, Bi and compounds.", "properties": {"work of adhesion": {"bar": "missed, with an error in a change of 0.73 J/m² where at most 0.45 was allowed, and 73% of signs right where 80% were needed", "least_change_taken_as_resolved": "0.8 J/m²"}}, "failed": {"a work of adhesion's change between two substrates": "an error in a change of 0.68 J/m², against a bar of 0.45 and 0.60 for predicting no change"}}, "caution": "Some of these results are doubtful; see the notes after them.", "work_of_adhesion_J_per_m2": 0.85, "work_to_part_J_per_m2": 0.85, "work_to_part_before_sides_relax_J_per_m2": 1.49, "work_to_part_by_PET_MAD_J_per_m2": 0.59, "contact_angle_degrees": 111, "metal_surface_energy_J_per_m2": 1.32, "ceramic_surface_energy_mean_of_both_faces_J_per_m2": 2.17, "first_layer_above_highest_ceramic_atom_angstrom": 1.93, "first_layer_to_nearest_ceramic_atom": {"Ga–O": {"least_angstrom": 2.03, "mean_angstrom": 2.59}, "Ga–Al": {"least_angstrom": 2.54, "mean_angstrom": 2.83}}, "area_angstrom2": 97.3, "film_principal_strains": [0.0213, -0.0485], "angle_as_laid_between_film_shortest_in_plane_bond_and_face_shortest_repeat_degrees": 7.4, "k_mesh": [3, 3, 1], "electron_barrier_with_HSE06_edges_eV": 3.78, "ceramic_HSE06_gap_on_its_mesh_eV": 8.16, "barrier_range_over_the_middle_atoms_eV": 0.35, "barrier_definition": "The bulk's HSE06 conduction edge, lined up on the electrostatic potential at the slab's middle atoms, less the slab's r²SCAN+rVV10 Fermi level. The range is the span of those atoms' line-ups. That span is between single sites of a thin, relaxed slab, and isn't the mean's error. In 101 test designs the innermost atoms alone moved the mean by at most about 0.25 eV.", "bulk_HSE06_and_r2SCAN_edges_seconds_on_16_CPUs": 27, "structure_relaxed_by_PET_MAD": {"cell_angstrom": [[9.504, 0.0, 0.0], [0.0, 10.241, 0.0], [0.0, 0.0, 31.326]], "elements": ["O", "O", "O", "O", "O", "O", "O", "O", "Al", "Al", "Al", "Al", "Al", "Al", "Al", "Al", "O", "O", "O", "O", "O", "O", "O", "O", "Al", "Al", "Al", "Al", "Al", "Al", "Al", "Al", "O", "O", "O", "O", "O", "O", "O", "O", "O", "O", "O", "O", "O", "O", "O", "O", "Al", "Al", "Al", "Al", "Al", "Al", "Al", "Al", "O", "O", "O", "O", "O", "O", "O", "O", "Al", "Al", "Al", "Al", "Al", "Al", "Al", "Al", "O", "O", "O", "O", "O", "O", "O", "O", "O", "O", "O", "O", "O", "O", "O", "O", "Al", "Al", "Al", "Al", "Al", "Al", "Al", "Al", "O", "O", "O", "O", "O", "O", "O", "O", "Al", "Al", "Al", "Al", "Al", "Al", "Al", "Al", "O", "O", "O", "O", "O", "O", "O", "O", "Ga", "Ga", "Ga", "Ga", "Ga", "Ga", "Ga", "Ga", "Ga", "Ga", "Ga", "Ga", "Ga", "Ga", "Ga", "Ga", "Ga", "Ga", "Ga", "Ga", "Ga", "Ga", "Ga", "Ga", "Ga", "Ga", "Ga", "Ga", "Ga", "Ga", "Ga", "Ga", "Ga", "Ga", "Ga", "Ga", "Ga", "Ga", "Ga", "Ga", "Ga", "Ga", "Ga", "Ga", "Ga", "Ga", "Ga", "Ga", "Ga", "Ga", "Ga", "Ga", "Ga", "Ga", "Ga", "Ga", "Ga", "Ga", "Ga", "Ga"], "positions_angstrom": [[1.61, 4.013, 5.5], [1.61, 9.134, 5.5], [6.362, 4.013, 5.5], [6.362, 9.134, 5.5], [0.765, 1.453, 5.5], [0.765, 6.573, 5.5], [5.517, 1.453, 5.5], [5.517, 6.573, 5.5], [2.241, 0.559, 5.905], [2.241, 5.68, 5.905], [6.993, 0.559, 5.905], [6.993, 5.68, 5.905], [0.134, 3.12, 5.905], [0.134, 8.24, 5.905], [4.886, 3.12, 5.905], [4.886, 8.24, 5.905], [3.822, 4.595, 6.42], [3.822, 9.716, 6.42], [8.574, 4.595, 6.42], [8.574, 9.716, 6.42], [3.305, 2.035, 6.42], [3.305, 7.155, 6.42], [8.057, 2.035, 6.42], [8.057, 7.155, 6.42], [2.391, 3.477, 7.186], [2.391, 8.597, 7.186], [7.143, 3.477, 7.186], [7.143, 8.597, 7.186], [9.488, 0.916, 7.186], [9.488, 6.037, 7.186], [4.736, 0.916, 7.186], [4.736, 6.037, 7.186], [1.642, 0.176, 7.635], [1.642, 5.297, 7.635], [6.394, 0.176, 7.635], [6.394, 5.297, 7.635], [0.733, 2.736, 7.635], [0.733, 7.857, 7.635], [5.485, 2.736, 7.635], [5.485, 7.857, 7.635], [4.014, 1.002, 8.912], [4.014, 6.122, 8.912], [8.766, 1.002, 8.912], [8.766, 6.122, 8.912], [3.113, 3.562, 8.912], [3.113, 8.683, 8.912], [7.866, 3.562, 8.912], [7.866, 8.683, 8.912], [0.002, 2.791, 9.304], [0.002, 7.911, 9.304], [4.754, 2.791, 9.304], [4.754, 7.911, 9.304], [2.374, 0.23, 9.304], [2.374, 5.351, 9.304], [7.126, 0.23, 9.304], [7.126, 5.351, 9.304], [1.456, 1.672, 9.998], [1.456, 6.793, 9.998], [6.208, 1.672, 9.998], [6.208, 6.793, 9.998], [0.92, 4.233, 9.998], [0.92, 9.353, 9.998], [5.672, 4.233, 9.998], [5.672, 9.353, 9.998], [0.004, 0.554, 10.682], [0.006, 5.679, 10.712], [4.756, 0.556, 10.7], [4.761, 5.674, 10.693], [2.377, 3.116, 10.7], [2.368, 8.239, 10.678], [7.116, 3.123, 10.676], [7.129, 8.236, 10.707], [4.019, 2.348, 11.084], [4.008, 7.462, 11.061], [8.757, 2.346, 11.049], [8.776, 7.468, 11.087], [3.111, 4.906, 11.086], [3.113, 10.024, 11.069], [7.869, 4.909, 11.08], [7.866, 10.022, 11.092], [1.6, 3.209, 12.433], [1.673, 8.293, 12.362], [6.431, 3.18, 12.354], [6.37, 8.314, 12.447], [0.737, 0.696, 12.391], [0.75, 5.736, 12.436], [5.49, 0.592, 12.392], [5.47, 5.8, 12.418], [2.403, 5.03, 12.789], [2.388, 10.084, 12.777], [7.131, 4.967, 12.796], [7.136, 10.146, 12.797], [9.426, 2.469, 12.724], [9.539, 7.539, 12.796], [4.801, 2.421, 12.79], [4.699, 7.551, 12.744], [3.782, 3.863, 13.524], [3.866, 8.972, 13.545], [8.621, 3.862, 13.569], [8.559, 8.998, 13.542], [3.285, 1.311, 13.501], [3.349, 6.42, 13.607], [8.118, 1.304, 13.572], [8.055, 6.45, 13.507], [2.316, 2.754, 14.082], [2.361, 7.932, 14.256], [7.064, 2.796, 14.284], [7.069, 7.884, 14.127], [0.108, 0.214, 14.096], [0.009, 5.362, 14.294], [4.765, 0.259, 14.24], [4.837, 5.293, 14.203], [1.61, 4.435, 14.723], [1.606, 9.604, 14.424], [6.389, 4.48, 14.435], [6.39, 9.594, 14.667], [0.876, 1.843, 14.763], [0.76, 7.083, 14.513], [5.507, 1.927, 14.445], [5.631, 6.963, 14.782], [17.18, 2.321, 16.739], [11.561, 4.49, 16.7], [9.669, 8.228, 16.355], [15.303, 6.491, 16.736], [13.376, 10.483, 16.692], [10.246, 1.896, 16.744], [14.083, 4.049, 16.732], [12.298, 8.033, 16.782], [17.87, 5.766, 16.648], [16.035, 10.062, 16.644], [16.248, 4.327, 18.241], [10.45, 6.47, 18.2], [8.685, 10.446, 18.159], [14.428, 8.546, 18.225], [12.447, 2.286, 18.162], [9.37, 3.911, 18.226], [13.11, 6.101, 18.294], [11.252, 9.974, 18.182], [17.089, 7.953, 18.14], [15.038, 1.895, 18.198], [9.641, 3.283, 20.619], [13.443, 5.331, 20.619], [11.542, 9.428, 20.619], [17.245, 7.379, 20.619], [15.344, 1.235, 20.619], [17.872, 0.907, 20.619], [12.169, 2.955, 20.619], [10.268, 7.052, 20.619], [15.971, 5.004, 20.619], [14.07, 9.1, 20.619], [8.691, 5.331, 22.044], [12.492, 7.379, 22.044], [10.592, 1.235, 22.044], [16.294, 9.428, 22.044], [14.393, 3.283, 22.044], [16.921, 2.955, 22.044], [11.219, 5.004, 22.044], [9.318, 9.1, 22.044], [15.021, 7.052, 22.044], [13.12, 0.907, 22.044], [17.245, 2.259, 24.401], [11.542, 4.307, 24.401], [9.641, 8.404, 24.401], [15.344, 6.355, 24.401], [13.443, 10.452, 24.401], [10.268, 1.931, 24.401], [14.07, 3.98, 24.401], [12.169, 8.076, 24.401], [17.872, 6.028, 24.401], [15.971, 10.124, 24.401], [16.294, 4.307, 25.826], [10.592, 6.355, 25.826], [8.691, 10.452, 25.826], [14.393, 8.404, 25.826], [12.493, 2.259, 25.826], [9.318, 3.98, 25.826], [13.12, 6.028, 25.826], [11.219, 10.124, 25.826], [16.921, 8.076, 25.826], [15.021, 1.931, 25.826]]}, "structure_relaxed_by_DFT": {"cell_angstrom": [[9.504, 0.0, 0.0], [0.0, 10.241, 0.0], [0.0, 0.0, 31.326]], "elements": ["O", "O", "O", "O", "O", "O", "O", "O", "Al", "Al", "Al", "Al", "Al", "Al", "Al", "Al", "O", "O", "O", "O", "O", "O", "O", "O", "Al", "Al", "Al", "Al", "Al", "Al", "Al", "Al", "O", "O", "O", "O", "O", "O", "O", "O", "O", "O", "O", "O", "O", "O", "O", "O", "Al", "Al", "Al", "Al", "Al", "Al", "Al", "Al", "O", "O", "O", "O", "O", "O", "O", "O", "Al", "Al", "Al", "Al", "Al", "Al", "Al", "Al", "O", "O", "O", "O", "O", "O", "O", "O", "O", "O", "O", "O", "O", "O", "O", "O", "Al", "Al", "Al", "Al", "Al", "Al", "Al", "Al", "O", "O", "O", "O", "O", "O", "O", "O", "Al", "Al", "Al", "Al", "Al", "Al", "Al", "Al", "O", "O", "O", "O", "O", "O", "O", "O", "Ga", "Ga", "Ga", "Ga", "Ga", "Ga", "Ga", "Ga", "Ga", "Ga", "Ga", "Ga", "Ga", "Ga", "Ga", "Ga", "Ga", "Ga", "Ga", "Ga", "Ga", "Ga", "Ga", "Ga", "Ga", "Ga", "Ga", "Ga", "Ga", "Ga", "Ga", "Ga", "Ga", "Ga", "Ga", "Ga", "Ga", "Ga", "Ga", "Ga", "Ga", "Ga", "Ga", "Ga", "Ga", "Ga", "Ga", "Ga", "Ga", "Ga", "Ga", "Ga", "Ga", "Ga", "Ga", "Ga", "Ga", "Ga", "Ga", "Ga"], "positions_angstrom": [[1.61, 4.013, 5.5], [1.61, 9.134, 5.5], [6.362, 4.013, 5.5], [6.362, 9.134, 5.5], [0.765, 1.453, 5.5], [0.765, 6.573, 5.5], [5.517, 1.453, 5.5], [5.517, 6.573, 5.5], [2.241, 0.559, 5.905], [2.241, 5.68, 5.905], [6.993, 0.559, 5.905], [6.993, 5.68, 5.905], [0.134, 3.12, 5.905], [0.134, 8.24, 5.905], [4.886, 3.12, 5.905], [4.886, 8.24, 5.905], [3.822, 4.595, 6.42], [3.822, 9.716, 6.42], [8.574, 4.595, 6.42], [8.574, 9.716, 6.42], [3.305, 2.035, 6.42], [3.305, 7.155, 6.42], [8.057, 2.035, 6.42], [8.057, 7.155, 6.42], [2.391, 3.477, 7.186], [2.391, 8.597, 7.186], [7.143, 3.477, 7.186], [7.143, 8.597, 7.186], [9.488, 0.916, 7.186], [9.488, 6.037, 7.186], [4.736, 0.916, 7.186], [4.736, 6.037, 7.186], [1.642, 0.176, 7.635], [1.642, 5.297, 7.635], [6.394, 0.176, 7.635], [6.394, 5.297, 7.635], [0.733, 2.736, 7.635], [0.733, 7.857, 7.635], [5.485, 2.736, 7.635], [5.485, 7.857, 7.635], [4.014, 1.002, 8.912], [4.014, 6.122, 8.912], [8.766, 1.002, 8.912], [8.766, 6.122, 8.912], [3.113, 3.562, 8.912], [3.113, 8.683, 8.912], [7.866, 3.562, 8.912], [7.866, 8.683, 8.912], [0.002, 2.791, 9.304], [0.002, 7.911, 9.304], [4.754, 2.791, 9.304], [4.754, 7.911, 9.304], [2.374, 0.23, 9.304], [2.374, 5.351, 9.304], [7.126, 0.23, 9.304], [7.126, 5.351, 9.304], [1.456, 1.672, 9.998], [1.456, 6.793, 9.998], [6.208, 1.672, 9.998], [6.208, 6.793, 9.998], [0.92, 4.233, 9.998], [0.92, 9.353, 9.998], [5.672, 4.233, 9.998], [5.672, 9.353, 9.998], [0.001, 0.556, 10.681], [0.005, 5.678, 10.71], [4.752, 0.553, 10.697], [4.757, 5.674, 10.693], [2.375, 3.115, 10.698], [2.371, 8.236, 10.685], [7.121, 3.118, 10.68], [7.125, 8.236, 10.706], [4.019, 2.347, 11.071], [4.011, 7.462, 11.06], [8.762, 2.346, 11.05], [8.774, 7.47, 11.076], [3.106, 4.909, 11.076], [3.109, 10.023, 11.062], [7.869, 4.911, 11.069], [7.863, 10.02, 11.084], [1.606, 3.208, 12.404], [1.668, 8.292, 12.365], [6.427, 3.184, 12.345], [6.372, 8.313, 12.427], [0.733, 0.676, 12.368], [0.738, 5.749, 12.43], [5.48, 0.594, 12.379], [5.467, 5.787, 12.398], [2.386, 5.03, 12.784], [2.382, 10.082, 12.773], [7.129, 4.957, 12.785], [7.121, 10.147, 12.791], [9.441, 2.466, 12.743], [9.533, 7.548, 12.782], [4.807, 2.421, 12.774], [4.708, 7.55, 12.757], [3.789, 3.864, 13.492], [3.849, 8.982, 13.52], [8.602, 3.868, 13.542], [8.56, 8.994, 13.541], [3.281, 1.311, 13.481], [3.332, 6.426, 13.578], [8.098, 1.303, 13.541], [8.052, 6.45, 13.484], [2.329, 2.762, 14.052], [2.369, 7.948, 14.251], [7.062, 2.798, 14.287], [7.066, 7.887, 14.108], [0.093, 0.226, 14.057], [-0.004, 5.358, 14.254], [4.758, 0.267, 14.218], [4.828, 5.295, 14.147], [1.61, 4.464, 14.63], [1.583, 9.621, 14.427], [6.378, 4.489, 14.425], [6.385, 9.604, 14.615], [0.834, 1.888, 14.642], [0.741, 7.108, 14.515], [5.497, 1.94, 14.422], [5.594, 6.983, 14.692], [17.201, 2.284, 16.7], [11.545, 4.443, 16.628], [9.741, 8.01, 16.338], [15.31, 6.439, 16.677], [13.37, 10.433, 16.632], [10.219, 1.942, 16.665], [14.046, 4.044, 16.703], [12.333, 8.03, 16.747], [17.82, 5.696, 16.562], [15.982, 10.117, 16.593], [16.242, 4.276, 18.177], [10.501, 6.337, 18.154], [8.715, 10.37, 18.03], [14.477, 8.488, 18.173], [12.437, 2.231, 18.075], [9.348, 3.92, 18.174], [13.129, 6.113, 18.229], [11.242, 10.017, 18.103], [17.092, 7.983, 18.016], [15.01, 1.92, 18.133], [9.66, 3.267, 20.54], [13.461, 5.316, 20.54], [11.561, 9.412, 20.54], [17.263, 7.364, 20.54], [15.362, 1.219, 20.54], [17.89, 0.892, 20.54], [12.188, 2.94, 20.54], [10.287, 7.036, 20.54], [15.99, 4.988, 20.54], [14.089, 9.084, 20.54], [8.709, 5.316, 21.964], [12.511, 7.364, 21.964], [10.61, 1.219, 21.964], [16.313, 9.412, 21.964], [14.412, 3.267, 21.964], [16.94, 2.94, 21.964], [11.237, 4.988, 21.964], [9.337, 9.084, 21.964], [15.039, 7.036, 21.964], [13.138, 0.892, 21.964], [17.263, 2.243, 24.321], [11.561, 4.292, 24.321], [9.66, 8.388, 24.321], [15.362, 6.34, 24.321], [13.462, 10.436, 24.321], [10.287, 1.916, 24.321], [14.089, 3.964, 24.321], [12.188, 8.06, 24.321], [17.89, 6.012, 24.321], [15.99, 10.108, 24.321], [16.313, 4.292, 25.746], [10.61, 6.34, 25.746], [8.709, 10.436, 25.746], [14.412, 8.388, 25.746], [12.511, 2.243, 25.746], [9.336, 3.964, 25.746], [13.138, 6.012, 25.746], [11.237, 10.108, 25.746], [16.94, 8.06, 25.746], [15.039, 1.916, 25.746]]}, "notes_on_the_results": {"warnings": ["Ga(010) is a costly face of α-Ga (1.32 J/m², against 0.75 for (100) by the same method), so it overstates how strongly gallium can hold."]}, "run_times": ["search of a film's placings with PET-MAD (180 atoms): 188 s on 16 vCPUs (AMD EPYC).", "r²SCAN+rVV10 relaxation of a slab, 5 runs (60 to 180 atoms): 53 to 762 s each on 16 vCPUs (AMD EPYC, Intel Xeon).", "r²SCAN+rVV10 levels of a slab (180 atoms): 98 s on 16 vCPUs (AMD EPYC)."]}